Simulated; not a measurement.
{"formula": "Na2PdCl4", "space_group": "P4/ncc", "property": "electric field gradients and quadrupole couplings", "method": {"name": "r²SCAN", "program": "our DFT code", "known_error": "In our tests on 74 crystals, 83 quadrupole couplings of various elements lay typically 10% from the measured ones, and within 25% four times in five, though small ones can be far off."}, "notes": ["The gradients are for atoms at rest. Vzz is the tensor's principal value of largest size. A coupling is the size of eQVzz/h, for the isotope's tabulated quadrupole moment Q (Stone, IAEA, INDC(NDS)-0833, 2021).", "The remaining notes are on the crystal's structure and ground state.", "In our tests on compounds of Rh, Ir, Pd, Pt or Au with oxygen or a halogen, the gap in r²SCAN was typically 30 to 50% narrower than HSE06's, which may itself be too wide."], "caution": "The crystal's structure or ground state is in some doubt; see the notes after the results.", "values": {"sites": {"Na": {"Vzz_1e21_V_per_m2": -0.44, "asymmetry": 0.77, "isotope": "23Na", "quadrupole_coupling_size_MHz": 1.1, "highest_NQR_line_MHz": 0.602}, "Pd": {"Vzz_1e21_V_per_m2": null}, "Cl": {"Vzz_1e21_V_per_m2": 17.1, "asymmetry": 0.11, "Vzz_axis": "at right angles to c (towards a neighbouring Pd)", "isotope": "35Cl", "quadrupole_coupling_size_MHz": 33.8, "highest_NQR_line_MHz": 16.9}}}, "structure": {"origin_choice": 2, "cell": {"a": 9.597, "c": 7.437}, "sites": [["Na", "8f", 0.0571, 0.9429, 0.25], ["Pd", "4c", 0.25, 0.25, 0.0663], ["Cl", "16g", 0.0144, 0.1947, 0.0707]], "relaxed_in": "r²SCAN", "starting_structure": "a measured one from the Crystallography Open Database"}, "ground_state": {"method": "r²SCAN", "program": "our DFT code", "energy_above_hull_meV_per_atom": 0, "magnetic_order": "none"}, "notes_on_the_results": {"notes": ["In 10²¹ V/m², Vzz comes out as −20.6 (asymmetry 0.00) at Pd. That isn't given as a value, since it's what is left of large parts that cancel, on which our codes have disagreed.", "Among the atoms of Cl, Vzz lies along 8 different directions.", "By Löwdin's projections, Cl's p orbital along the axis of Vzz holds 1.66 electrons, and the two across it 1.95 each on average. These counts move charge from anions to cations, so they compare only between sites with like neighbours, and to about 0.03 electron. In our tests such counts followed large changes of a gradient, but not always those of about 10%.", "The remaining notes are on the crystal's structure and ground state.", "Only estimates put some other structures of this formula higher, so one may still be lower. They rest on stored DFT results in ABINIT's r²SCAN, shifted by a fit to the scale of our DFT code's r²SCAN. Only the shift depends on structures that a learned potential relaxed."]}, "run_times": {"this_property": ["Our DFT code, r²SCAN single point with electric field gradients (28 atoms, 54 k-points): 29 s on 4 vCPUs (AMD EPYC).", "Our DFT code, r²SCAN single point (28 atoms, 54 k-points): 43 s on 4 vCPUs (AMD EPYC).", "Together these used 4.8 vCPU-minutes."]}}